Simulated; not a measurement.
{"formula": "TaNbRh2Sn2", "space_group": "Pm", "property": "Bader charges", "method": {"name": "r²SCAN, with Bader's analysis of the density", "program": "our DFT code", "known_error": "In our tests on over 100 crystals, our DFT code's and VASP's mean charges of an element differed by 0.01 e in the median, and by about 0.3 e at most, in perchlorates, where our DFT code's match a calculation with all the electrons."}, "notes": ["Sites are numbered by element in the order of the structure's list, and are given only where an element's atoms differ by 0.05 e or more.", "A Bader charge is not an oxidation state: in a salt it's usually smaller, and in an alloy it also counts how the atoms share the space.", "Our own script averages the atoms' charges, and gives any maximum of the density on a bond between two like atoms of a non-metal or metalloid to those atoms.", "The values leave out spin–orbit coupling.", "The remaining notes are on the crystal's structure and ground state.", "In an intermetallic compound, boride, carbide or silicide of a transition metal, the gap in r²SCAN can be too wide as well as too narrow."], "values": {"mean_charges_e": {"Ta": 1.38, "Nb": 1.3, "Rh": -1.46, "Sn": 0.12}, "charges_of_unlike_sites_e": {"Rh1": -1.52, "Rh2": -1.44, "Rh3": -1.47, "Rh4": -1.44, "Rh5": -1.47, "Rh6": -1.49, "Rh7": -1.46, "Rh8": -1.44, "Sn1": 0.12, "Sn2": 0.12, "Sn3": 0.09, "Sn4": 0.13, "Sn5": 0.14, "Sn6": 0.11, "Sn7": 0.15, "Sn8": 0.14}, "mean_basin_volumes_Å3": {"Ta": 16.1, "Nb": 15.7, "Rh": 21.4, "Sn": 21.1}}, "structure": {"cell": {"a": 8.712, "b": 4.356, "c": 13.07, "beta": 109.47}, "sites": [["Ta", "1a", 0, 0, 0], ["Ta", "1a", 0.2499, 0, 0.4999], ["Ta", "1a", 0.5001, 0, 0.0001], ["Ta", "1b", 0.125, 0.5, 0.7499], ["Nb", "1a", 0.7501, 0, 0.5002], ["Nb", "1b", 0.375, 0.5, 0.2501], ["Nb", "1b", 0.6252, 0.5, 0.7502], ["Nb", "1b", 0.8751, 0.5, 0.25], ["Rh", "1a", 0.1876, 0, 0.875], ["Rh", "1a", 0.4368, 0, 0.3755], ["Rh", "1a", 0.6879, 0, 0.8758], ["Rh", "1a", 0.9386, 0, 0.3754], ["Rh", "1b", 0.0622, 0.5, 0.1242], ["Rh", "1b", 0.3115, 0.5, 0.6248], ["Rh", "1b", 0.562, 0.5, 0.1242], ["Rh", "1b", 0.8138, 0.5, 0.6256], ["Sn", "1a", 0.1249, 0, 0.2497], ["Sn", "1a", 0.3751, 0, 0.75], ["Sn", "1a", 0.625, 0, 0.25], ["Sn", "1a", 0.8752, 0, 0.7504], ["Sn", "1b", 0.2499, 0.5, 0.9997], ["Sn", "1b", 0.5002, 0.5, 0.5004], ["Sn", "1b", 0.75, 0.5, 1.0001], ["Sn", "1b", 1.0001, 0.5, 0.5001]], "relaxed_in": "r²SCAN", "starting_structure": "a calculated one from the Open Quantum Materials Database"}, "ground_state": {"method": "r²SCAN", "program": "our DFT code", "energy_above_hull_meV_per_atom": 0, "magnetic_order": "none"}, "run_times": {"this_property": ["Our DFT code, r²SCAN single point with Bader charges (24 atoms, 100 k-points): 67 s on 16 vCPUs (AMD EPYC)."]}}